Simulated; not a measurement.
{"series": "on several surfaces: first ZrCp(NMe₂)₃ binds at X–H and loses NMe₂ as HNMe₂; and in this step one grafted NMe₂ takes a hydrogen from another and leaves as HNMe₂", "what_changes": "the surface", "about": "These values are gathered from the members' own records, and the series may have further members that aren't given here. A pair of members is compared in the methods that have both. The methods disagree on it if two put it in opposite orders, each by more than any stated margin, and it's otherwise too close to tell if one is within that margin. Signs are counted likewise. A percentage is null where the mean size is within the margin. Agreement between methods doesn't show that they're right.", "quantities": [{"quantity": "the barrier from the lowest earlier minimum on the surface to the saddle, in eV", "methods_and_checks": ["Plane-wave PAW DFT on slabs in the DFT code, with no zero-point terms. A learned potential proposed the structures, r²SCAN+rVV10 converged them, and any other method is a single point on those. This sort of step hasn't been checked against measurements. Where 17 of our saddles' energies from the gas were set against experiments, mostly for small molecules on silicon and metals, r²SCAN+rVV10 was off by 0.38 eV on average (70% of their mean size), and too low in 16. On the same structures the error was 0.30 eV (55%) in rev-vdW-DF2, 0.28 eV (51%) in RPBE. RPBE has no dispersion term, so can put a state that dispersion binds, as it does a large adsorbed molecule, far too high. The methods' agreement is therefore also counted without it."], "members": [{"member": "hydroxylated monoclinic ZrO₂(-111), with 4.5 bridging OH per nm²", "r²SCAN+rVV10": 2.06, "HSE06-D3(BJ)": 2.12, "rev-vdW-DF2": 1.94, "RPBE": 1.96, "ωB97M-V": 2.24}, {"member": "α-cristobalite SiO₂(101) with 4.9 single silanols per nm²", "note": "Its own record lists a doubt.", "r²SCAN+rVV10": 1.49, "HSE06-D3(BJ)": 1.48, "rev-vdW-DF2": 1.44, "RPBE": 1.44, "ωB97M-V": 1.63}], "agreement": {"margin": 0.03, "all methods but RPBE": {"on_each_member's_sign": {"agree": 2, "disagree": 0}, "on_each_pair's_order": {"agree": 1, "disagree": 0}}, "all methods": {"on_each_member's_sign": {"agree": 2, "disagree": 0}, "on_each_pair's_order": {"agree": 1, "disagree": 0}}, "HSE06-D3(BJ) against r²SCAN+rVV10": {"on_each_member's_sign": {"agree": 2, "disagree": 0}, "on_each_pair's_order": {"agree": 1, "disagree": 0}, "mean_difference": 0.025, "mean_absolute_difference_as_percent_of_the_mean_size": 2.0, "mean_absolute_difference_in_changes_between_members_as_percent_of_their_mean_size": 12.3}, "rev-vdW-DF2 against r²SCAN+rVV10": {"on_each_member's_sign": {"agree": 2, "disagree": 0}, "on_each_pair's_order": {"agree": 1, "disagree": 0}, "mean_difference": -0.085, "mean_absolute_difference_as_percent_of_the_mean_size": 4.8, "mean_absolute_difference_in_changes_between_members_as_percent_of_their_mean_size": 12.3}, "ωB97M-V against r²SCAN+rVV10": {"on_each_member's_sign": {"agree": 2, "disagree": 0}, "on_each_pair's_order": {"agree": 1, "disagree": 0}, "mean_difference": 0.16, "mean_absolute_difference_as_percent_of_the_mean_size": 9.0, "mean_absolute_difference_in_changes_between_members_as_percent_of_their_mean_size": 7.0}, "RPBE against r²SCAN+rVV10": {"on_each_member's_sign": {"agree": 2, "disagree": 0}, "on_each_pair's_order": {"agree": 1, "disagree": 0}, "mean_difference": -0.075, "mean_absolute_difference_as_percent_of_the_mean_size": 4.2, "mean_absolute_difference_in_changes_between_members_as_percent_of_their_mean_size": 8.8}}}, {"quantity": "the largest rise on the whole way from the reactants to the products, any desorption included, in eV", "methods_and_checks": ["Plane-wave PAW DFT on slabs in the DFT code, with no zero-point terms. A learned potential proposed the structures, r²SCAN+rVV10 converged them, and any other method is a single point on those. This sort of step hasn't been checked against measurements. Where 17 of our saddles' energies from the gas were set against experiments, mostly for small molecules on silicon and metals, r²SCAN+rVV10 was off by 0.38 eV on average (70% of their mean size), and too low in 16. On the same structures the error was 0.30 eV (55%) in rev-vdW-DF2, 0.28 eV (51%) in RPBE. RPBE has no dispersion term, so can put a state that dispersion binds, as it does a large adsorbed molecule, far too high. The methods' agreement is therefore also counted without it."], "members": [{"member": "hydroxylated monoclinic ZrO₂(-111), with 4.5 bridging OH per nm²", "r²SCAN+rVV10": 2.42, "HSE06-D3(BJ)": 2.32, "rev-vdW-DF2": 2.23, "RPBE": 1.96, "ωB97M-V": 2.47}, {"member": "α-cristobalite SiO₂(101) with 4.9 single silanols per nm²", "note": "Its own record lists a doubt.", "r²SCAN+rVV10": 1.49, "HSE06-D3(BJ)": 1.48, "rev-vdW-DF2": 1.44, "RPBE": 1.44, "ωB97M-V": 1.63}], "agreement": {"margin": 0.03, "all methods but RPBE": {"on_each_member's_sign": {"agree": 2, "disagree": 0}, "on_each_pair's_order": {"agree": 1, "disagree": 0}}, "all methods": {"on_each_member's_sign": {"agree": 2, "disagree": 0}, "on_each_pair's_order": {"agree": 1, "disagree": 0}}, "HSE06-D3(BJ) against r²SCAN+rVV10": {"on_each_member's_sign": {"agree": 2, "disagree": 0}, "on_each_pair's_order": {"agree": 1, "disagree": 0}, "mean_difference": -0.055, "mean_absolute_difference_as_percent_of_the_mean_size": 2.8, "mean_absolute_difference_in_changes_between_members_as_percent_of_their_mean_size": 9.7}, "rev-vdW-DF2 against r²SCAN+rVV10": {"on_each_member's_sign": {"agree": 2, "disagree": 0}, "on_each_pair's_order": {"agree": 1, "disagree": 0}, "mean_difference": -0.12, "mean_absolute_difference_as_percent_of_the_mean_size": 6.1, "mean_absolute_difference_in_changes_between_members_as_percent_of_their_mean_size": 15.1}, "ωB97M-V against r²SCAN+rVV10": {"on_each_member's_sign": {"agree": 2, "disagree": 0}, "on_each_pair's_order": {"agree": 1, "disagree": 0}, "mean_difference": 0.095, "mean_absolute_difference_as_percent_of_the_mean_size": 4.9, "mean_absolute_difference_in_changes_between_members_as_percent_of_their_mean_size": 9.7}, "RPBE against r²SCAN+rVV10": {"on_each_member's_sign": {"agree": 2, "disagree": 0}, "on_each_pair's_order": {"agree": 1, "disagree": 0}, "mean_difference": -0.255, "mean_absolute_difference_as_percent_of_the_mean_size": 13.0, "mean_absolute_difference_in_changes_between_members_as_percent_of_their_mean_size": 44.1}}}]}